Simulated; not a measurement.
{"formula": "LiCuMnCl6", "space_group": "P4_2nm", "property": "refractive index and optical absorption", "method": {"name": "r²SCAN+U by independent particles, moved to HSE06's gap, without excitons, local fields, phonons or spin–orbit coupling", "program": "dft", "known_error": "We have no test on magnets, and in our tests on 54 other crystals with direct gaps over 1.2 eV, it missed the refractive index measured below the gap by 3% on average."}, "notes": ["The onsets share the error of HSE06's gap. In our tests on 44 magnetic insulators of 3d metals, HSE06 missed the measured gap, mostly an edge of absorption, by 0.7 eV on average, and was usually too wide.", "The remaining notes are on the crystal's structure and ground state.", "r²SCAN binds monovalent Cu in halides too weakly against divalent Cu and the metal, by 0.3 to 0.5 eV for each Cu atom in our tests against measurement. So it makes the real CuCl, CuBr and CuI unstable, and halides with less Cu too stable.", "r²SCAN+U can choose the wrong magnetic order, or give one to a crystal that really has none."], "caution": "Some of these results are doubtful; see the notes after them.", "structure": {"cell": {"a": 6.191, "c": 10.266}, "sites": [["Li", "2a", 0, 0, 0], ["Cu", "2a", 0, 0, 0.325], ["Mn", "2a", 0, 0, 0.6662], ["Cl", "4c", 0.1759, 0.1759, 0.4952], ["Cl", "4c", 0.1834, 0.1834, 0.8222], ["Cl", "4c", 0.1865, 0.1865, 0.171]], "relaxed_in": "r²SCAN+U (U = 1.7 eV on Mn)", "starting_structure": "a calculated one from the Alexandria database"}, "values": {"refractive_index_at_long_wavelengths": 2.11, "electronic_permittivity": 4.46, "refractive_index_at_589_nm": 2.77, "refractive_index_at_589_nm_by_polarisation": {"across c": 2.6, "along c": 3.07}, "birefringence_at_long_wavelengths": 0.213, "birefringence_at_589_nm": 0.469, "abbe_number": null, "onset_of_direct_absorption_at_1_per_μm_eV": 2.24, "onset_above_band_gap_eV": 0.09, "onset_of_direct_absorption_at_10_per_μm_eV": 2.24, "direct_absorption_at_589_nm_per_μm": 0, "efficiency_of_an_ideal_solar_cell_0.5_μm_thick_by_direct_absorption_percent": 16.8}, "ground_state": {"method": "r²SCAN+U", "program": "dft", "energy_above_hull_meV_per_atom": 32, "magnetic_order": "antiferromagnetic"}, "notes_on_the_results": {"notes": ["Every transition is moved up by 1.18 eV, which makes the least direct gap 2.24 eV, as in HSE06. The band gap in HSE06 is 2.15 eV, and without phonons nothing is absorbed between the two.", "The transition across r²SCAN+U's least direct gap, at M, is weak: its Kane energy 2|p|²/m is 0.03 eV, as a mean over polarisations (0.00 across c and 0.08 along c). No transition at that point up to 3.0 eV higher has a mean Kane energy of 1 eV. But absorption is strong just above that gap, so the transition across the least direct gap doesn't describe the edge.", "Up to 9 eV, the mean ε₂, smoothed by 0.1 eV, has peaks of 4.6 at 3.9 eV, 2.8 at 5.9 eV and 1.7 at 8.6 eV.", "The mean index doesn't rise from 656 nm to 486, where it is 2.44 and 1.81, so it has no Abbe number.", "Sunlight (AM1.5G) offers 11.5 mA/cm² above the band gap of 2.15 eV, of which a film 500 nm thick on a mirror, with no reflection at its front, absorbs 9.9 by direct transitions. With only the radiative loss of a perfect absorber with that gap, a film's efficiency would be 16.8%. That is as uncertain as the absorption near the edge.", "The shift exceeds the gap that it corrects, so the strength of the absorption near the edge is uncertain. Where that absorption is strong, the index is uncertain too, even at long wavelengths. In a magnet one shift for all transitions is crude, and those within an ion's own shell, which colour many such crystals, are missing.", "The remaining notes are on the crystal's structure and ground state.", "The crystal has moments on Cu, which has no U, and in our tests on such compounds the gap in r²SCAN+U was typically a third of HSE06's."]}, "run_times": {"this_property": ["HSE06 single point with band energies (18 atoms, 18 k-points, bands at 8 k-points, spin-polarised): 59 s on 16 vCPUs (Intel Xeon).", "r²SCAN+U single point with independent-particle optics (18 atoms, 100 k-points, 50-point k-mesh for the optics, 163 bands, k·p interpolation between the k-points, spin-polarised): 2.5 min on 16 vCPUs (Intel Xeon).", "r²SCAN+U single point with independent-particle optics (18 atoms, 100 k-points, 1 k-point for the optics, 36 empty bands, spin-polarised): 88 s on 16 vCPUs (Intel Xeon).", "Together these used 79 vCPU-minutes."]}}